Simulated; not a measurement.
{"formula": "RbTl2U3S8", "space_group": "R3m", "property": "magnetic ground state among collinear orders", "method": {"name": "r²SCAN+rVV10", "program": "dft", "known_error": "On compounds of Ce, Yb and the actinides in our tests, it told rightly whether a magnet has a net moment or is an antiferromagnet in 29 of 41, and gave moments to 30 of 43 that have no magnetic order. Its competing phases and elements may have used any of our builds. Put on one zero, their energies agreed within 0.13 meV per atom in nine of ten, but about one magnetic run in fifty ended in another state."}, "notes": ["The moments are spins alone, and a site's is that within a sphere whose radius is about 0.4 of its atom's shortest bond.", "A label such as S1 counts that element's sites, in the structure's order.", "The values with spin–orbit coupling rest on a further run, with no atom moved and the spins started along c. All the others leave it out. A small change in an actinide's spin doesn't show that the coupling matters little.", "The polarisation is averaged over about 0.1 eV.", "A partly filled 5f shell has several states in r²SCAN, and a calculation can end in one that is up to 0.1 eV per atom above the lowest, with another gap and another ranking of the magnetic orders.", "The moments on uranium are the spins alone, without the orbital moment, which opposes the spin and is usually as large or larger. The real moments on uranium, and their order, may be quite different, or they may vanish.", "The ground state's two gaps alone don't show whether spin–orbit coupling has inverted the bands.", "r²SCAN+rVV10 can give a metal moments that are too large, or that the real one lacks, and can choose the wrong order."], "caution": "Some of these results are doubtful; see the notes after them.", "values": {"magnetic_order": "ferromagnetic", "kind_of_order_is_decided_in_this_method": false, "net_moment_μB_per_formula_unit": 5.0, "magnetisation_T": 0.13, "site_moments_μB": {"U": 1.68, "S1": -0.07, "S2": -0.07, "S3": -0.08, "S4": -0.08}, "spin_polarisation_at_fermi_level_percent": 100, "whole_band_gap_of_the_insulating_spin_eV": 2.39, "with_spin_orbit": {"sizes_of_spin_moments_μB": {"U": 1.54}, "net_spin_moment_μB_per_formula_unit": 4.65}, "without_it_on_the_same_k_points": {"sizes_of_spin_moments_μB": {"U": 1.68}, "net_spin_moment_μB_per_formula_unit": 5.0}, "list_of_orders": [{"order": "parallel spins", "energy_meV_per_magnetic_atom": 0}, {"order": "spins opposed in none of the U–U pairs at 4.06 Å and all at 8.07 Å", "energy_meV_per_magnetic_atom": 0.2}, {"order": "spins opposed in 1/3 of the U–U pairs at 4.06 Å and 1/3 at 8.07 Å", "energy_meV_per_magnetic_atom": 8.2}, {"order": "spins opposed in 2/3 of the U–U pairs at 4.06 Å and 1/3 at 8.07 Å", "energy_meV_per_magnetic_atom": 17.1}]}, "structure": {"cell": {"a": 8.118, "c": 23.168}, "sites": [["Rb", "3a", 0, 0, 0], ["Tl", "3a", 0, 0, 0.2625], ["Tl", "3a", 0, 0, 0.6409], ["U", "9b", 0.1665, 0.8335, 0.4707], ["S", "3a", 0, 0, 0.4095], ["S", "3a", 0, 0, 0.8646], ["S", "9b", 0.1499, 0.8501, 0.7433], ["S", "9b", 0.1813, 0.8187, 0.1994]], "relaxed_in": "r²SCAN+rVV10", "starting_structure": "a calculated one from the Alexandria database"}, "ground_state": {"method": "r²SCAN+rVV10", "program": "dft", "energy_above_hull_meV_per_atom": 76}, "notes_on_the_results": {"notes": ["By their coarse meshes of k-points, the list's energies can be several meV off.", "The magnetic order is undecided, since the lowest states are too close to rank with confidence. One of them has opposed spins and no net moment, and the values are for another.", "This is the lowest state found from seven collinear starts. The list's distances and energies, per U, are from rougher runs with fewer k-points, on the structure relaxed from parallel spins. With the full k-points, and relaxed only where that promised a gain, the best other state lies 0.2 meV per U higher. The list leaves out further states, from +24 up.", "The ground state's Fermi level lies about 0.1 eV below a gap of about 0.4 eV, with 1 hole between them for every 14 atoms. It is a half-metal, with its gap in the minority spin. r²SCAN puts the filled 5f levels of uranium too high and the empty ones too low, which can close a gap, and then makes its magnetic order and spin polarisation unreliable."]}}